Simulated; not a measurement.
{"formula": "Tl3Ce3GeS8", "space_group": "R-3m", "property": "magnetic ground state among collinear orders", "method": {"name": "r²SCAN+rVV10", "program": "dft", "known_error": "On compounds of Ce, Yb and the actinides in our tests, it told rightly whether a magnet has a net moment or is an antiferromagnet in 29 of 41, and gave moments to 30 of 43 that have no magnetic order. Its competing phases and elements may have used any of our builds. Put on one zero, their energies agreed within 0.13 meV per atom in nine of ten, but about one magnetic run in fifty ended in another state."}, "notes": ["The moments are spins alone, and a site's is that within a sphere whose radius is about 0.4 of its atom's shortest bond.", "The values with spin–orbit coupling rest on a further run, with no atom moved and the spins started along c. All the others leave it out.", "The polarisation is averaged over about 0.1 eV.", "r²SCAN leaves the 4f electron of trivalent Ce at the Fermi level, which can make an insulator a metal. A partly filled 4f shell has several states in r²SCAN, and a calculation can end in one that is up to 0.1 eV per atom above the lowest.", "r²SCAN+rVV10 can give a metal moments that are too large, or that the real one lacks, and can choose the wrong order.", "The moment on Ce is the spin alone, without the orbital moment, which opposes the spin and is usually larger."], "caution": "Some of these results are doubtful; see the notes after them.", "structure": {"cell": {"a": 8.134, "c": 21.919}, "sites": [["Tl", "9d", 0.5, 0, 0.5], ["Ce", "9e", 0.5, 0, 0], ["Ge", "3a", 0, 0, 0], ["S", "6c", 0, 0, 0.2645], ["S", "18h", 0.1649, 0.8351, 0.0642]], "relaxed_in": "r²SCAN+rVV10", "starting_structure": "a calculated one from the Alexandria database"}, "values": {"magnetic_order": "ferromagnetic", "kind_of_order_is_decided_in_this_method": false, "net_moment_μB_per_formula_unit": 1.0, "magnetisation_T": 0.028, "site_moments_μB": {"Ce": 0.4}, "spin_polarisation_at_fermi_level_percent": 100, "whole_band_gap_of_the_insulating_spin_eV": 0.97, "with_spin_orbit": {"sizes_of_spin_moments_μB": {"Ce": 0.38}, "net_spin_moment_μB_per_formula_unit": 0.95}, "without_it_on_the_same_k_points": {"sizes_of_spin_moments_μB": {"Ce": 0.4}, "net_spin_moment_μB_per_formula_unit": 1.0}, "list_of_orders": [{"order": "spins opposed in none of the Ce–Ce pairs at 4.07 Å and all at 7.67 Å", "energy_meV_per_magnetic_atom": -0.2}, {"order": "parallel spins", "energy_meV_per_magnetic_atom": 0}, {"order": "spins opposed in 2/3 of the Ce–Ce pairs at 4.07 Å and 1/3 at 7.67 Å", "energy_meV_per_magnetic_atom": 4.6}, {"order": "no moments", "energy_meV_per_magnetic_atom": 86}]}, "ground_state": {"method": "r²SCAN+rVV10", "program": "dft", "energy_above_hull_meV_per_atom": 121}, "notes_on_the_results": {"notes": ["By their coarse meshes of k-points, the list's energies can be several meV off.", "The magnetic order is undecided, since the lowest states are too close to rank with confidence. One of them has opposed spins and no net moment, and the values are for another.", "No state is clearly lower than this one, of those found from six collinear starts. The list's distances and energies, per Ce, are from rougher runs with fewer k-points, on the structure relaxed from parallel spins. With the full k-points, and relaxed only where that promised a gain, the best other state lies 0.2 meV per Ce lower. That is so slight that parallel spins are shown by convention.", "The ground state's Fermi level lies less than 0.1 eV below a gap of about 0.3 eV, with 2 holes between them for every 15 atoms. It is a half-metal, with its gap in the minority spin."]}}